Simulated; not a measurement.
{"formula": "HoMn12", "space_group": "I-4m2", "property": "magnetic moments under pressure", "method": {"name": "r²SCAN, from cells of slightly less and more volume with the shape and atoms relaxed, at 0 K", "program": "our DFT code", "known_error": "In our tests of r²SCAN on three strongly magnetic metals, the net moment's fall with pressure was within 12% of the measured one in two of them, but three times too small in YFe₂, and in 29 crystals whose d ln m/d ln V was 1 or more, another meta-GGA found no magnetic order in half, and typically differed by a factor of two in the rest; none of those tests used our PAW files with 4f in the core."}, "notes": ["r²SCAN can give V, Cr or Mn moments that are too large, or that the real metal lacks, and may then make it far too soft. In one test, on ten metals in which a third or more of the atoms were of those elements and had at least 1 μB, three bulk moduli were 24 to 43% below the measured ones, and the rest within 18%.", "The remaining notes are on the crystal's structure and ground state.", "Ho is calculated as trivalent, with its 4f electrons held in the core, so their moment and levels are left out. Its PAW file is pslibrary's, regenerated with an added f projector that was set by agreement with VASP.", "r²SCAN can give a metal moments that are too large, or that the real one lacks, and can choose the wrong order.", "r²SCAN's large moments on Mn made several metals' volumes over 5% too large in our tests."], "caution": "The crystal's structure or ground state is in some doubt; see the notes after the results.", "structure": {"cell": {"a": 9.043, "c": 5.031}, "sites": [["Ho", "2a", 0, 0, 0], ["Mn", "8h", 0.2463, 0.7463, 0.25], ["Mn", "8i", 0.2235, 0, 0.5275], ["Mn", "8i", 0.3516, 0, 0.036]], "relaxed_in": "r²SCAN", "starting_structure": "a calculated one from the Materials Project"}, "values": {"log_moment_slope_with_log_volume": 0.73, "hydrostatic_bulk_modulus_GPa": 67.1}, "ground_state": {"method": "r²SCAN", "program": "our DFT code", "energy_above_hull_meV_per_atom": 14, "magnetic_order_without_4f_moments": "antiferromagnetic", "kind_of_order_is_decided_in_this_method": false}, "notes_on_the_results": {"notes": ["With 2% less and more volume (steps of 0.02 in ln V), and the shape and atoms relaxed, in the same magnetic order, the pressure changes by +1.38 and −1.30 GPa, which is a bulk modulus of 67.1 GPa. Each 1% of volume changes a by 0.32% and c by 0.36%.", "The integral of the spin density's size, which is 3.64 μB per atom, changes by −1.49% when squeezed and by +1.43% when stretched, so d ln m/d ln V is 0.73.", "The remaining notes are on the crystal's structure and ground state.", "The crystal's relaxation began in space group I4/mmm with 13 atoms in the primitive cell, and didn't keep that symmetry.", "The magnetic order is undecided, since the runs disagree on how the lowest states rank.", "Against the structure on which the magnetic orders were first compared, the lowest one's relaxation strains the crystal by up to 1.9% and shifts atoms by up to 0.18 Å."]}, "run_times": {"this_property": ["Our DFT code, r²SCAN relaxation in a fixed cell, 5 runs (26 atoms, 250 k-points, spin-polarised): from 2.0 min (1 step) to 4.0 min (5 steps) on 16 vCPUs (AMD EPYC), summing to 16 min."]}}